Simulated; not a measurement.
{"formula": "KLi4NbO5", "space_group": "P-1", "property": "band gap under pressure", "method": {"name": "r²SCAN, from cells of slightly less and more volume with the shape and atoms relaxed, at 0 K", "program": "dft", "known_error": "In our tests of r²SCAN on nine mostly stiff crystals without moments, the gap's dE/d ln V was on average 1.0 eV from the measured one and its dE/dP 7 meV per GPa, though a soft crystal's error per GPa can be many times that."}, "notes": ["The remaining notes are on the crystal's structure and ground state.", "In a wide-gap oxide of Ti, V, Nb, Ta, Mo or W, the gap in r²SCAN is typically 0 to 15% below the measured edge of absorption, by our tests."], "values": {"gap_slope_with_pressure_meV_per_GPa": 28.0, "gap_slope_with_log_volume_eV": -2.01, "least_direct_gap_slope_with_log_volume_eV": -1.49, "hydrostatic_bulk_modulus_GPa": 72.0}, "structure": {"cell": {"a": 5.774, "b": 5.886, "c": 8.212, "alpha": 88.22, "beta": 79.08, "gamma": 60.74}, "sites": [["K", "2i", 0.1139, 0.237, 0.0829], ["Li", "2i", 0.0952, 0.6107, 0.4159], ["Li", "2i", 0.1603, -0.0018, 0.3788], ["Li", "2i", 0.3859, 0.6637, 0.1142], ["Li", "2i", 0.4079, 0.3956, 0.602], ["Nb", "2i", 0.3558, 0.9396, 0.6988], ["O", "2i", 0.0221, 0.8158, 0.2257], ["O", "2i", 0.2408, 0.7562, 0.553], ["O", "2i", 0.2799, 0.2351, 0.4659], ["O", "2i", 0.424, 0.7125, 0.869], ["O", "2i", 0.474, 0.1649, 0.7785]], "relaxed_in": "r²SCAN", "starting_structure": "a calculated one from the Materials Project"}, "ground_state": {"method": "r²SCAN", "program": "dft", "energy_above_hull_meV_per_atom": 0, "band_gap_eV": 4.49, "magnetic_order": "none"}, "notes_on_the_results": {"notes": ["With 2% less and more volume (steps of 0.02 in ln V), and the shape and atoms relaxed, the pressure changes by +1.52 and −1.36 GPa, which is a bulk modulus of 72.0 GPa. Each 1% of volume changes a by 0.16%, b by 0.33% and c by 0.46%, and the angles too.", "The r²SCAN gap changes by +38 meV when squeezed and by −43 meV when stretched, so dE/d ln V is −2.01 eV and dE/dP is 28.0 meV per GPa.", "The least direct gap changes by +30 meV when squeezed and by −30 meV when stretched, so its dE/d ln V is −1.49 eV and its dE/dP is 20.7 meV per GPa."]}, "run_times": {"this_property": ["r²SCAN relaxation in a fixed cell, 11 runs (22 atoms, 168 k-points): from 21 s (4 steps) to 36 s (6 steps) on 16 vCPUs (AMD EPYC), summing to 5.3 min.", "r²SCAN single point with band energies, 3 runs (22 atoms, 48 k-points): from 9 s (bands at 68 k-points) to 11 s (bands at 98 k-points) on 16 vCPUs (AMD EPYC), summing to 30 s.", "Together these used 93 vCPU-minutes."]}}